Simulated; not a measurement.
{"series": "Hg in place of Zn at the dislocations of ZnTe", "what_changes": "the dislocation", "about": "These values are gathered from the members' own records, and the series may have further members that aren't given here. A pair of members is compared in the methods that have both. The methods disagree on it if two put it in opposite orders, each by more than any stated margin, and it's otherwise too close to tell if one is within that margin. Signs are counted likewise. A percentage is null where the mean size is within the margin. Agreement between methods doesn't show that they're right.", "quantities": [{"quantity": "the binding energy at the best place found, with the Fermi level at mid-gap unless a note says otherwise, in eV (positive for attraction)", "methods_and_checks": ["Plane-wave PAW DFT, on periodic arrays of dislocations 1 to 4 nm apart. r²SCAN relaxed the structures, and the other methods are single points. This kind of calculation missed its small check against measurements. In Si, r²SCAN binds neutral O 44% and neutral B 90% more strongly than measured, and neutral Au 53% more weakly, though measurements average over sites. A weaker check of sites, mostly against images of nitride alloys, passed with 9 of 10: in eight cases in GaN, AlN and diamond (four from one experiment) r²SCAN puts the solute on the observed side of the core, as its size alone would, and in GaN it picks the dislocation that gathers more Al, but not the one that gathers more Mg. Binding energies in other hosts, and the charge levels, are unchecked."], "members": [{"member": "30° Shockley partial (Te core)", "r²SCAN": 0.19, "HSE06": 0.16, "dielectric-dependent r²SCAN hybrid": 0.18}, {"member": "30° Shockley partial (Zn core)", "r²SCAN": 0.22, "HSE06": 0.21, "dielectric-dependent r²SCAN hybrid": 0.22}, {"member": "perfect screw dislocation (glide set)", "r²SCAN": 0.22, "HSE06": 0.18, "dielectric-dependent r²SCAN hybrid": 0.2}], "agreement": {"margin": 0.03, "all methods": {"on_each_member's_sign": {"agree": 3, "disagree": 0}, "on_each_pair's_order": {"agree": 0, "disagree": 0, "too_close_to_tell": 3}}, "HSE06 against r²SCAN": {"on_each_member's_sign": {"agree": 3, "disagree": 0}, "on_each_pair's_order": {"agree": 0, "disagree": 0, "too_close_to_tell": 3}, "mean_difference": -0.0267, "mean_absolute_difference_as_percent_of_the_mean_size": 12.7, "mean_absolute_difference_in_changes_between_members_as_percent_of_their_mean_size": null}, "dielectric-dependent r²SCAN hybrid against r²SCAN": {"on_each_member's_sign": {"agree": 3, "disagree": 0}, "on_each_pair's_order": {"agree": 0, "disagree": 0, "too_close_to_tell": 3}, "mean_difference": -0.01, "mean_absolute_difference_as_percent_of_the_mean_size": 4.8, "mean_absolute_difference_in_changes_between_members_as_percent_of_their_mean_size": null}}}]}